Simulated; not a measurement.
{"formula": "Ce2SbO2", "space_group": "I4/mmm", "property": "Bader charges", "method": {"name": "r²SCAN, with Bader's analysis of the density", "program": "our DFT code", "known_error": "In our tests on over 100 crystals, our DFT code's and VASP's mean charges of an element differed by 0.01 e in the median, and by about 0.3 e at most, in perchlorates, where our DFT code's match a calculation with all the electrons."}, "notes": ["A Bader charge is not an oxidation state: in a salt it's usually smaller, and in an alloy it also counts how the atoms share the space.", "Our own script averages the atoms' charges, and gives any maximum of the density on a bond between two like atoms of a non-metal or metalloid to those atoms.", "Electrons between the atoms, as in an electride, count as an atom's unless the density has a maximum there.", "The values leave out spin–orbit coupling.", "The remaining notes are on the crystal's structure and ground state.", "r²SCAN leaves the 4f electron of trivalent Ce at the Fermi level, which can make an insulator a metal. A partly filled 4f shell has several states in r²SCAN, and a calculation can end in one that is up to 0.1 eV per atom above the lowest.", "Without a U, r²SCAN can turn an insulating oxide or halide with moments into a metal.", "r²SCAN can give a metal moments that are too large, or that the real one lacks, and can choose the wrong order."], "caution": "The crystal's structure or ground state is in some doubt; see the notes after the results.", "structure": {"cell": {"a": 3.99, "c": 13.073}, "sites": [["Ce", "4e", 0, 0, 0.3431], ["Sb", "2a", 0, 0, 0], ["O", "4d", 0, 0.5, 0.25]], "relaxed_in": "r²SCAN", "starting_structure": "a calculated one from the Materials Project"}, "values": {"mean_charges_e": {"Ce": 1.98, "Sb": -1.35, "O": -1.31}, "mean_basin_volumes_Å3": {"Ce": 19.1, "Sb": 40.5, "O": 12.7}}, "ground_state": {"method": "r²SCAN", "program": "our DFT code", "energy_above_hull_meV_per_atom": 0, "magnetic_order": "ferromagnetic", "kind_of_order_is_decided_in_this_method": false}, "notes_on_the_results": {"notes": ["The remaining notes are on the crystal's structure and ground state.", "The magnetic order is undecided, since an order that lay near or below parallel spins in rougher runs has no final run on this structure.", "A distortion to a lower symmetry strains the crystal by up to 1.5% and shifts atoms by up to 0.03 Å, which is averaged out in the structure that is given."]}, "run_times": {"this_property": ["Our DFT code, r²SCAN single point with Bader charges (10 atoms, 588 k-points, spin-polarised): 1.7 min on 16 vCPUs (AMD EPYC)."]}}